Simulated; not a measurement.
{"formula": "Cu2NiO2", "space_group": "C2/c", "property": "surface energy and band edges", "of": {"face": "(1 1 -1)", "terminations": ["half a plane of Ni, with O at 0.28 Å beneath it as cut", "half a plane of Ni, with O at 1.22 Å beneath it as cut"]}, "method": {"name": "r²SCAN+U (U = 2.4 eV on Ni) on a slab", "program": "dft"}, "notes": ["The cut leaves half of one plane on each side, and a face that ends in a whole plane can have very different values.", "The slab's two sides differ, so its energy and stress are their means, and any pair of numbers is in the order of the terminations.", "The slab is bare and stoichiometric. A learned potential (PET-OMat) chose its cut and starting positions, from which r²SCAN+U relaxed it, with its middle held.", "The remaining notes are on the crystal's structure and ground state.", "r²SCAN binds monovalent Cu in oxides too weakly against divalent Cu and the metal, by about 0.1 eV for each Cu atom in our test against measurement. So it makes Cu₂O unstable against CuO and Cu, though the real one is stable.", "In our tests on oxides of divalent Mn or Ni, the gap in r²SCAN with a U was mostly too narrow, by up to 1.8 eV.", "r²SCAN+U can choose the wrong magnetic order, or give one to a crystal that really has none."], "caution": "Some of these results are doubtful; see the notes after them.", "structure": {"cell": {"a": 7.526, "b": 8.29, "c": 5.3, "beta": 130.69}, "sites": [["Cu", "4a", 0, 0, 0], ["Cu", "4c", 0.25, 0.25, 0], ["Ni", "4e", 0, 0.4294, 0.25], ["O", "8f", 0.1989, 0.4183, 0.7332]], "relaxed_in": "r²SCAN+U (U = 2.4 eV on Ni)", "starting_structure": "a calculated one from the Alexandria database", "slab": {"atoms": 100, "thickness_A": 22.3, "surface_cell": {"a": 5.72, "b": 9.84, "gamma": 92.1}}}, "values": {"mean_surface_energy_J_per_m2": null, "ionisation_energy_eV": null, "electron_affinity_eV": null}, "ground_state": {"method": "r²SCAN+U", "program": "dft", "energy_above_hull_meV_per_atom": 168, "magnetic_order": "antiferromagnetic"}, "notes_on_the_results": {"notes": ["The slab, or the cell that it's set against, may not have kept the crystal's state of spins and orbitals, since the slab has under a quarter of that cell's gap. So its figures are unreliable, and none is given as a value.", "The cut breaks 7.1 Ni–O (1.95 to 2.00 Å) and 3.6 Cu–O (1.84 Å) bonds per nm², besides 10.7 Cu–Cu (2.65 to 2.89 Å) contacts, for the two new faces together.", "In the slab's middle, the orbitals that have a U started from the crystal's own filling. Near its faces they went on from a thinner slab's, which had started from that too. The free atoms were slightly shaken. Some or all of the outer Ni ions ended in another filling than the crystal's. The outer ions' other fillings weren't searched, and one may lie lower.", "The remaining notes are on the crystal's structure and ground state.", "Another structure of this formula, one built by analogy with a form of Ag₂NiO₂, in space group R-3m, lies 8 meV per atom below the crystal."], "on_the_method": {"known_error": "None applies, since it gives no value."}}, "run_times": {"this_property": ["The learned potential PET-OMat, first guess at the structure, which DFT may not use (20 atoms): 12 s on 4 vCPUs (AMD EPYC).", "The learned potential PET-OMat, screening and relaxations of candidate slabs, 4 runs: from 1.9 min (at most 96 atoms, 1 face) to 4.3 min (at most 96 atoms, 9 faces) on 16 vCPUs, summing to 11 min.", "r²SCAN+U single point, 18 runs (spin-polarised): from 27 s (20 atoms, 120 k-points) to 41 min (160 atoms, 10 k-points, cell with vacuum) on 16 vCPUs (AMD EPYC), summing to 2.6 h.", "r²SCAN+U single point, 8 runs (spin-polarised, cell with vacuum): from 12 min (100 atoms, 66 k-points) to 53 min (160 atoms, 40 k-points) on 32 vCPUs (AMD EPYC), summing to 3.3 h.", "r²SCAN+U relaxation in a fixed cell, 14 runs (spin-polarised): from 73 s (20 atoms, 120 k-points, 5 steps) to 34 min (100 atoms, 8 k-points, cell with vacuum, 8 steps) on 16 vCPUs (AMD EPYC), summing to 2.2 h.", "r²SCAN+U relaxation in a fixed cell, 6 runs (spin-polarised, cell with vacuum): from 12 min (100 atoms, 28 k-points, 6 steps) to 27 min (160 atoms, 21 k-points, 7 steps) on 32 vCPUs (AMD EPYC), summing to 1.9 h.", "HSE06 single point (20 atoms, 32 k-points, spin-polarised): 78 s on 16 vCPUs (AMD EPYC).", "r²SCAN+U single point with band energies (20 atoms, 32 k-points, bands at 1 k-point, spin-polarised): 28 s on 4 vCPUs (AMD EPYC).", "r²SCAN+U single point with band energies (100 atoms, 60 k-points, bands at 22 k-points, spin-polarised, cell with vacuum): 17 min on 32 vCPUs (AMD EPYC).", "r²SCAN+U single point with band energies (20 atoms, 84 k-points, bands at 1 k-point, spin-polarised): 15 s on 16 vCPUs (AMD EPYC).", "HSE06 single point, unfinished, 2 runs (60 atoms, spin-polarised, cell with vacuum): 8.3 h (8 k-points) and 13 h (12 k-points) on 32 vCPUs (AMD EPYC).", "HSE06 single point (60 atoms, 12 k-points, spin-polarised, cell with vacuum): 13 h on 32 vCPUs (AMD EPYC).", "Together these used 1347 vCPU-hours.", "These runs were for 5 cuts of its faces together."]}}